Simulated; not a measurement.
{"formula": "CsW2O6", "space_group": "I4_1/amd", "property": "magnetic moments under pressure", "method": {"name": "r²SCAN+U (U = 3 eV on W), from cells of slightly less and more volume with the shape and atoms relaxed, at 0 K", "program": "dft", "known_error": "In our tests of r²SCAN on three strongly magnetic metals, the net moment's fall with pressure was within 12% of the measured one in two of them, but three times too small in YFe₂, and in 29 crystals whose d ln m/d ln V was 1 or more, another meta-GGA found no magnetic order in half, and typically differed by a factor of two in the rest."}, "notes": ["The values leave out spin–orbit coupling.", "The remaining notes are on the crystal's structure and ground state.", "r²SCAN+U can choose the wrong magnetic order, or give one to a crystal that really has none.", "With a U, an order of the d orbitals can distort a crystal far more than it really does."], "caution": "Some of these results are doubtful; see the notes after them.", "values": {"log_moment_slope_with_log_volume": 0.58, "hydrostatic_bulk_modulus_GPa": 140}, "structure": {"origin_choice": 2, "cell": {"a": 7.339, "c": 10.262}, "sites": [["Cs", "4a", 0, 0.75, 0.125], ["W", "8d", 0, 0, 0.5], ["O", "8e", 0, 0.25, 0.1913], ["O", "16g", 0.3143, 0.5643, 0.875]], "relaxed_in": "r²SCAN+U (U = 3 eV on W)", "starting_structure": "a calculated one from the Materials Project"}, "ground_state": {"method": "r²SCAN+U", "program": "dft", "energy_above_hull_meV_per_atom": 9, "magnetic_order": "ferromagnetic"}, "notes_on_the_results": {"notes": ["With 2% less and more volume (steps of 0.02 in ln V), and the shape and atoms relaxed, in the same magnetic order, the pressure changes by +2.88 and −2.71 GPa, which is a bulk modulus of 140 GPa. Each 1% of volume changes a by 0.33% and c by 0.35%.", "The integral of the spin density's size, which is 0.13 μB per atom, changes by −1.08% when squeezed and by +1.24% when stretched, so d ln m/d ln V is 0.58. The net moment doesn't change.", "Its elastic constants didn't settle whether the structure is mechanically stable, and these results are for it with its symmetry kept.", "The remaining notes are on the crystal's structure and ground state.", "The crystal's relaxation began in space group Fd-3m with 18 atoms in the primitive cell, and didn't keep that symmetry.", "The lowest calculated mixture of competing phases rests on the fitted energy of W, with which that metal's compounds are usually off by 0.1 eV for each of its atoms, and seldom by over 0.3. Alloys and other metal-rich compounds of W are left out in r²SCAN+U, and one of them might lower the mixture.", "The crystal comes out as a metal with its U, which suits insulators: a U favours moments, and an order of charges or orbitals that would open a gap can be missed."]}, "run_times": {"this_property": ["r²SCAN+U relaxation in a fixed cell, 5 runs (18 atoms, 7×7×7 k-mesh, spin-polarised): from 21 s (2 steps) to 40 s (3 steps) on 16 vCPUs (AMD EPYC), summing to 2.4 min."]}}